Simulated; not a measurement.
{"step": "Ru(chd)(CO)3* → Ru(cyclo[CH2CHCHCHCHCH])(CO)3* + H*", "covered_by": "H*, 16 in the cell, or 10.1 a nm²", "abbreviations": {"chd": "1,3-cyclohexadiene, C6H8"}, "face": "Ru(0001)", "about": "Part of a network of reactions for the thermal atomic layer deposition of Ru on itself. The slab was cut from the crystal at rev-vdW-DF2's lattice (a = 2.711, c = 4.276 Å), and is 6.4 Å thick, with its lowest 50% of atoms held. In rev-vdW-DF2's tests of this slab with Cl, CO and an adatom, a finer k-mesh than the energies' moved an energy of adsorption by up to 0.01 eV (0.5%), a wider cell (where the site was the same) by 0.01 eV (0.6%), and more held layers by 0.07 eV (3.3%), where the percentages are of those energies' mean size.", "method": "Plane-wave PAW DFT in our DFT code. rev-vdW-DF2 made the structures and vibrations, from starts that learned potentials proposed, and r²SCAN+rVV10, optB88-vdW and RPBE are single points on those structures. optB88-vdW is close kin to rev-vdW-DF2, so their agreement shows little. RPBE has no dispersion, so it binds large fragments too weakly, to the slab and to each other. A star marks what is adsorbed. Energies are electronic, with no zero-point energy unless they say so. PET-MAD ran with D3 dispersion. The slab is Ru100, with its lowest 50 atoms held, in a cell of 1.59 nm² by 25 Å, with a dipole correction. Its k-mesh is 2×2 shifted for structures and 3×3 shifted for energies, which are extrapolated from a Gaussian smearing of 0.2 eV. Each energy had a search for lower electronic states. rev-vdW-DF2's also tested for a magnet, and the other methods have spin only where it found one. In a bond or a structure the slab's atoms are marked (s) and the layer's (l), and z is from the slab's highest atom under the layer alone. Atoms count as bonded within 1.22 times the sum of their covalent radii plus 0.1 Å, and hollows of different stacking aren't told apart. Wavenumbers are with the slab held still, so by the reduced mass the stretch of a bond to one of its atoms is too low, by up to about half where that atom is much the lighter. The layer is held still too, so the stretch of a heavy atom's bond to one of its light atoms can be several times too low. The layer's copies are spectators, and whatever the equation names is added to them. Every structure has that same count, which stay whole on the slab but are arranged anew, and its energy is taken against the layer alone, as its own search arranged it, which needn't be the lowest way. What is added can squeeze the spectators into the rest of a small cell, which can cost more than on a wide face at this coverage. Only a metal atom that is added, bare or in a complex, may bond to spectators, and not if one of its ligands is their like. Any other bond to one counts as another species, and so as another step. Whether such a layer would form, or last at a process's temperature, isn't tested here. Each reactant and product is at its lowest found, in a cell of its own with the whole layer. But Ru(chd)(CO)3* was sought by landing the free molecule, so a lower form may lie behind a barrier. A path may pass through such a form, and the values still count from the given one.", "the_layer_alone_in_rev-vdW-DF2": {"copies_by_their_bonds": {"H to 3 Ru": 16}}, "search": "The learned potential PET-MAD began 18 scans and 40 guesses with the bonds half made, tried tops in 64 further arrangements of the spectators, and refined the lowest. DFT tried 3 of its lowest paths, and a lower one may exist. Moves between sites, of the spectators too, are taken to be faster than the step.", "known_errors": ["Against 15 barriers of small molecules on Ru, Rh, Ir and NiAl, derived from measurements (three are those of functionals that match molecular beams, one of them RPBE), the mean absolute error was 0.41 eV (46% of the mean size) in rev-vdW-DF2, 0.50 (55%) in r²SCAN+rVV10, 0.35 (39%) in optB88-vdW and 0.16 (18%) in RPBE. On average rev-vdW-DF2 put the 7 from the gas 0.56 eV (77%) too low, the 5 splittings on the surface 0.29 eV (31%) too low and the 3 recombinations 0.28 eV (22%) too high. In rev-vdW-DF2, 29 differences between them of over 0.2 eV (0.87 on average) were 58% off, and 86% had the right sign. So rev-vdW-DF2 missed our pass mark (0.2 eV and 25%, with differences under 50% off and 85% right in sign). RPBE met it. Trends between faces are barely tested. No measured case had a halogen, a precursor or a large ligand, or was on Mo or a silicide.", "In all 26 whole reactions that were checked against tabulated enthalpies (of metal halides, carbonyls and RuO₄), all four methods put the way from the gaseous precursor to the film too far uphill, by a mean 1.6 to 1.9 eV a molecule (47% to 57% of the mean size). Their spread doesn't show this error, and how it's shared among the steps is unknown.", "That check is of clean faces. Among spectators only two values were checked, water's binding among O on Ru and CO's barrier to burning among O on Rh (with 0.44 of a layer, against the measured 0.5), and the mean absolute error was 0.18 eV (20% of the mean size) in rev-vdW-DF2, 0.33 (37%) in r²SCAN+rVV10, 0.18 (21%) in optB88-vdW and 0.27 (30%) in RPBE. These are too few for a pass.", "A lower arrangement may exist. A fragment that is no step's reactant has seldom had such a start.", "Of 161 random states and tops on covered faces, a search twice as long from another seed found one lower by over 0.1 eV for 29 (18%), by 1.12 eV at most, and only a higher one for 25. It found one for 1 of the 2 that had none.", "In 14 random cases with no spin in the narrower cells, VASP's r²SCAN+rVV10 gave the saddles' heights over their two ends within 0.008 eV of this program's on average (1.0% of their mean size), and 0.04 eV at worst."], "outcome": "The top is a saddle that was converged on DFT's forces, with a negative curvature along its mode. DFT relaxations from its two sides gave the structures before and after it. Those could stop at 0.05 eV/Å, so either may be a shelf and no true minimum.", "top_above_the_reactants_eV": {"covered": {"rev-vdW-DF2": 0.88, "r²SCAN+rVV10": 0.89, "optB88-vdW": 0.91, "RPBE": 1.19, "range": "0.31 eV, 32% of their mean size (0.03 eV without RPBE)"}, "clean": {"rev-vdW-DF2": 0.54, "r²SCAN+rVV10": 0.52, "optB88-vdW": 0.59, "RPBE": 0.92}}, "top_above_the_free_molecule_eV": {"covered": {"rev-vdW-DF2": -2.25, "r²SCAN+rVV10": -2.84, "optB88-vdW": -1.94, "RPBE": 0.7, "range": "3.54 eV, 183% of their mean size (0.90 eV without RPBE)", "signs": "differ, but only by RPBE's"}, "clean": {"rev-vdW-DF2": -3.19, "r²SCAN+rVV10": -3.87, "optB88-vdW": -2.85, "RPBE": -0.27}}, "rise_of_the_top_from_the_clean_face_eV": {"rev-vdW-DF2": 0.94, "r²SCAN+rVV10": 1.03, "optB88-vdW": 0.91, "RPBE": 0.97, "range": "0.12 eV, 12% of their mean size (0.12 eV without RPBE)", "signs": "agree"}, "entrance": "PET-MAD pressed the molecule through the layer onto the slab and lifted it off in several ways, and DFT relaxed only the highest point of the lowest one or two, with the height of its centre held and springs that keep its bonds from stretching far, which can raise it. A point whose layer then moved by over 0.8 Å is passed over, so the easiest way in may be lower. It lay 3.1 Å from the slab, and at -0.52 eV against the free molecule in rev-vdW-DF2. So no clear barrier over the gas was seen, but the potential may hide one further in.", "rates": {"about": "By transition-state theory, at kT/h over the highest in free energy of the top and the two sides, with no tunnelling, diffusion or count of equivalent paths. Where two fragments meet, a constant is per site, and is to be multiplied by both coverages. The adsorbate's atoms vibrate harmonically on a rigid slab, with imaginary modes and those under 50 cm⁻¹ raised to that, which understates the entropy of what is loosely bound. They leave out the layer's own vibrations and the entropy of its arrangements. The products apart have no energy here, so no rise to them is counted.", "°C": [200, 300, 400], "forward": {"rev-vdW-DF2_zero_point_change_to_the_top_eV": -0.22, "rev-vdW-DF2_prefactor_over_the_top_at_300_°C_per_s": "5.5e+13", "log10_rate_constant_per_s": {"rev-vdW-DF2": [6.6, 7.9, 8.9], "r²SCAN+rVV10": [6.5, 7.8, 8.8], "optB88-vdW": [6.2, 7.7, 8.7], "RPBE": [3.3, 5.2, 6.6], "range": [3.3, 2.7, 2.3], "range_without_RPBE": [0.4, 0.2, 0.2]}}, "from_the_gas": {"about": "Of an ideal gas that is trapped at every collision, and then either leaves or takes this step, on 15 sites a nm². It assumes a free way to where the path begins, which may be a ready hole in the layer, so the real chance may be orders of magnitude lower.", "collisions_per_site_and_s_at_10_Pa": [5000.0, 4500.0, 4200.0], "log10_chance_per_collision_if_the_way_in_is_free": {"rev-vdW-DF2": [0.0, 0.0, 0.0], "r²SCAN+rVV10": [0.0, 0.0, 0.0], "optB88-vdW": [0.0, 0.0, 0.0], "RPBE": [-12.5, -11.4, -10.7], "range": [12.5, 11.4, 10.7], "range_without_RPBE": [0.0, 0.0, 0.0]}}}, "in_rev-vdW-DF2": {"apart": {"Ru(chd)(CO)3*": "Ru to 3 Ru; C to 3 Ru (×3); O to 1 Ru (×3)", "H*": "H to 3 Ru"}, "along_the_path": {"before": {"eV_against_the_top_on_the_structures_mesh": -0.36, "parting_C8–H9_Å": 1.12, "bonded": "Ru to 3 Ru; C to 1 Ru (×2); C to 2 Ru; C to 3 Ru; O to 1 Ru"}, "top": {"eV_against_the_top_on_the_structures_mesh": 0.0, "parting_C8–H9_Å": 1.48, "bonded": "Ru to 3 Ru; C to 1 Ru (×3); C to 2 Ru; H to 1 Ru (×2); C to 3 Ru; O to 1 Ru"}, "after": {"eV_against_the_top_on_the_structures_mesh": -0.46, "parting_C8–H9_Å": 2.44, "bonded": "Ru to 3 Ru; C to 1 Ru (×3); C to 2 Ru; H to 1 Ru; H to 3 Ru; C to 3 Ru; O to 1 Ru"}}, "at_the_top": {"bonds_to_the_slab_Å": {"Ru1–Ru(s)": [2.63, 2.71, 3.13], "C4–Ru(s)": [2.31], "C6–Ru(s)": [2.37, 2.44], "H7–Ru(s)": [2.01], "C8–Ru(s)": [2.3], "H9–Ru(s)": [1.7], "C16–Ru(s)": [2.03], "C18–Ru(s)": [2.1, 2.16, 2.32], "O19–Ru(s)": [2.23]}, "own_bonds_Å": {"Ru1–C2": 2.15, "C2–C4": 1.46, "C4–C6": 1.45, "C6–C8": 1.47, "C8–C11": 1.53, "Ru1–C14": 2.22, "C2–C14": 1.43, "C11–C14": 1.52, "Ru1–C16": 2.04, "C16–O17": 1.2, "Ru1–C18": 2.09, "C18–O19": 1.25, "Ru1–C20": 1.87, "C20–O21": 1.16}, "bader_charge_e": -0.88, "bader_charges_e": {"Ru1": 0.62, "C2": -0.1, "C4": -0.11, "C6": -0.17, "C8": -0.09, "C11": 0.05, "C14": -0.1, "C16": 0.66, "O17": -1.11, "C18": 0.41, "O19": -1.06, "C20": 0.94, "O21": -1.11}, "work_function_eV": {"the_layer_alone": 5.28, "with_it": 4.79}, "wavenumbers_cm-1": "888i 55 61 65 84 94 104 127 156 164 173 197 230 264 270 315 345 355 362 381 399 408 463 482 497 504 522 538 543 583 643 769 795 831 854 883 904 925 962 1054 1088 1096 1135 1166 1191 1250 1262 1319 1341 1367 1407 1414 1432 1643 1723 1971 2615 2902 2920 2976 3020 3053 3065", "to_the_nearest_spectators_Å": ["H9–H(l) 2.08", "H7–H(l) 2.13", "H9–H(l) 2.32"], "structure_Å": "Ru1 0.00 0.00 2.22; C2 1.66 -0.76 3.35; H3 1.31 -1.52 4.05; C4 2.61 -1.18 2.34; H5 2.89 -2.24 2.38; C6 3.68 -0.28 1.93; H7 4.68 -0.80 1.93; C8 3.76 1.10 2.41; H9 4.03 2.20 1.46; H10 4.76 1.32 2.80; C11 2.64 1.63 3.32; H12 2.21 2.56 2.92; H13 3.12 1.92 4.27; C14 1.55 0.63 3.67; H15 1.07 0.87 4.62; C16 -0.87 -1.80 1.83; O17 -1.34 -2.77 2.37; C18 -0.54 1.90 1.52; O19 -0.57 2.99 2.12; C20 -1.20 0.17 3.64; O21 -1.98 0.31 4.48; Ru(s) -0.59 -1.16 -0.07; Ru(s) -1.89 1.24 0.06; Ru(s) 0.78 1.25 -0.05; Ru(s) 2.13 -1.08 0.08; Ru(s) 4.86 -1.08 -0.05; Ru(s) 3.55 1.25 0.13; Ru(s) -0.57 3.62 -0.02; H(l) 2.03 2.09 0.89; H(l) 6.27 -1.90 1.04; H(l) 6.22 2.84 1.02"}}, "run_times": ["a search for a fragment's layers with the learned potential PET-MAD (138 atoms): 2,236 s on 16 vCPUs (AMD EPYC).", "anneals by molecular dynamics, and relaxations with a learned potential, and not DFT (116 atoms): 110 s on one shared H100.", "relaxations with a learned potential, and not DFT (116 atoms): 1 s on one shared H100.", "rev-vdW-DF2 relaxation of a slab in our DFT code, 5 runs (116 atoms): 65 to 115 s each on 16 vCPUs (AMD EPYC).", "rev-vdW-DF2 single point on a slab in our DFT code, with a search for lower electronic states, 4 runs (116 to 137 atoms): 39 to 959 s each on 16 vCPUs (AMD EPYC).", "a search for a fragment's poses with the learned potential PET-MAD (121 atoms): 662 s on 16 vCPUs (AMD EPYC).", "a search for a step's saddles with the learned potential PET-MAD, 2 runs (121 to 137 atoms): 1,608 to 2,769 s each on 16 vCPUs (AMD EPYC).", "a search for a fragment's poses among spectators with the learned potential PET-MAD (137 atoms): 978 s on 16 vCPUs (AMD EPYC).", "rev-vdW-DF2 search for a saddle and its ends in our DFT code, with the learned potential PET-MAD choosing the steps (137 atoms): 1,784 s on 16 vCPUs (AMD EPYC).", "r²SCAN+rVV10 single point on a slab in our DFT code, with a search for lower electronic states, 2 runs (116 to 137 atoms): 365 to 500 s each on 16 vCPUs (AMD EPYC).", "optB88-vdW single point on a slab in our DFT code, with a search for lower electronic states, 2 runs (116 to 137 atoms): 90 to 116 s each on 16 vCPUs (AMD EPYC).", "RPBE single point on a slab in our DFT code, with a search for lower electronic states, 2 runs (116 to 137 atoms): 61 to 86 s each on 16 vCPUs (AMD EPYC).", "rev-vdW-DF2 force constants of an adsorbate by finite differences in our DFT code, 4 runs (137 atoms): 885 to 1,347 s each on 16 vCPUs (AMD EPYC)."]}